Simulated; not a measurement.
{"formula": "Ba4Ir6O19", "space_group": "I23", "property": "a calculation that gave no result", "of": {"calculation": "quasi-harmonic phonons", "settings": {"functional": "r2SCAN", "axes": false}}, "method": {"name": "quasi-harmonic phonons, for the crystal as relaxed in r²SCAN", "program": "dft"}, "notes": ["The remaining notes are on the crystal's structure and ground state.", "Without a U, r²SCAN can turn an insulating oxide or halide with moments into a metal.", "The magnetic orders were compared without spin–orbit coupling, which is strong on Ir, and can change which is lowest.", "r²SCAN can give a metal moments that are too large, or that the real one lacks, and can choose the wrong order."], "caution": "Some of these results are doubtful; see the notes after them.", "structure": {"cell": {"a": 9.435}, "sites": [["Ba", "8c", 0.1544, 0.1544, 0.1544], ["Ir", "12e", 0.1597, 0.5, 0], ["O", "2a", 0, 0, 0], ["O", "12d", 0.3634, 0, 0], ["O", "24f", 0.0093, 0.2962, 0.6533]], "relaxed_in": "r²SCAN", "starting_structure": "a guess, made by putting other elements into another crystal's structure, and relaxing or resizing it with learned potentials"}, "ground_state": {"method": "r²SCAN", "program": "dft", "energy_above_hull_meV_per_atom": 0, "magnetic_order": "antiferromagnetic"}, "notes_on_the_results": {"notes": ["The expansion isn't settled, since in at least one of its runs a moment ended 0.3 μB from its value in the relaxed crystal, because either the moments are delicate or that run settled in another magnetic state.", "The remaining notes are on the crystal's structure and ground state.", "Spin–orbit coupling takes the ground state's density of states at the Fermi level from 0.28 to 0.46 per eV per atom.", "By the formula's charges, its Ir has four 5d electrons, and in an octahedron spin–orbit coupling usually leaves such an ion with no moment (J = 0). So the real crystal may well have no moments on Ir, and no order of them. In our tests K₂OsBr₆ and Ba₂YIrO₆ kept their moments even with the coupling, though both are really non-magnetic (Warzanowski et al., doi:10.1103/PhysRevB.108.125120, 2023; and Hammerath et al., arXiv:1707.06027, 2017).", "Spin–orbit coupling takes the ground state's largest spin moment from 0.44 to 0.22 μB."]}, "run_times": {"this_calculation": ["The learned potential PET-OMat, relaxation, and quasi-harmonic phonons in supercells (29-atom unit cell): 2.8 min on 4 vCPUs (Intel Xeon).", "r²SCAN single point, 354 runs (spin-polarised): from 87 s (58 atoms, 50 k-points) to 17 min (116 atoms, 16 k-points) on 16 vCPUs, summing to 42 h.", "Together these used 666 vCPU-hours."]}}